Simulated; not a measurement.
{"formula": "BaMg2P2", "space_group": "P-3m1", "property": "orbital make-up of the electronic states", "method": {"name": "r²SCAN+rVV10, with Löwdin's projections of the states", "program": "our DFT code", "known_error": "In our tests on 61 crystals, our DFT code and VASP agreed within 0.05 eV on a centre and 1 point on a share nine times in ten, but another choice of orbitals often changes a share by 10 to 60% of itself, and typically moves a centre by 0.1 eV, or by 0.3 for an early metal's d and 0.7 for a metal's p."}, "notes": ["Our DFT code projects the states on free atoms' orbitals, made orthogonal by Löwdin's method, and our own script averages over energy, so counts and shares are approximate.", "A shell's centre is the mean energy of the middle 80% of its filled states, over all its element's atoms, and its marks are the means around their 10% and 90% points. Its count includes its share of the bonds, so a formally empty shell has one too.", "Energies are from the valence-band top, and states are counted down to −17 eV. A shell may have gaps between its marks, so its centre is a mean and needn't be a level. Weight in a distant band can pull a mark far out, and the centre too.", "The shares of the highest filled and the lowest empty state are means over any states that are degenerate with them. Those within 0.3 eV can differ, since a flatter band nearby can outweigh that state.", "The rest of the states lies in shells that aren't named, such as most elements' outer s, or in no orbital, as between the atoms. Most metals' empty p shells aren't projected on, so their neighbours' counts and shares take in part of that weight.", "The empty d shell of Ba is projected on for the shares, and not for the counts.", "The d shell of Ba is wide enough to take in part of the neighbours' states, so its weight in the filled states can be too high.", "These states are calculated without spin–orbit coupling, which would split Ba 5p.", "The remaining notes are on the crystal's structure and ground state.", "The gap in r²SCAN+rVV10 is typically 20 to 30% too narrow, by our tests."], "structure": {"cell": {"a": 4.355, "c": 7.578}, "sites": [["Ba", "1a", 0, 0, 0], ["Mg", "2d", "1/3", "2/3", 0.3771], ["P", "2d", "1/3", "2/3", 0.7231]], "relaxed_in": "r²SCAN+rVV10", "starting_structure": "a calculated one from the Materials Project"}, "values": {"filled_shells": {"Ba 5p": {"electrons_per_atom": 6.0, "centre_eV": -12.66, "lower_mark_eV": -13.0, "upper_mark_eV": -11.8}, "P 3p": {"electrons_per_atom": 5.0, "centre_eV": -1.47, "lower_mark_eV": -3.0, "upper_mark_eV": -0.5}}, "shares_within_0.3_eV_of_the_valence_band_top_percent": {"P 3p": 92, "Ba 5d": 4, "the rest": 4}, "shares_within_0.3_eV_of_the_conduction_band_bottom_percent": {"Ba 5d": 72, "P 3p": 10, "the rest": 19}, "shares_of_the_highest_filled_state_percent": {"P 3p": 97, "the rest": 3}, "shares_of_the_lowest_empty_state_percent": {"Ba 5d": 71, "P 3p": 9, "the rest": 20}}, "ground_state": {"method": "r²SCAN+rVV10", "program": "our DFT code", "energy_above_hull_meV_per_atom": 0, "magnetic_order": "none"}, "notes_on_the_results": {"notes": ["The highest energy at which Ba 5p holds most of the states is −12.40 eV, and the next band begins 2.45 eV above that."]}, "run_times": {"this_property": ["Our DFT code, r²SCAN+rVV10 single point with density of states, 2 runs (5 atoms, 196 k-points, 1,800-point k-mesh for the density of states): 8 to 12 s each on 16 vCPUs (Intel Xeon).", "Of these, the runs added for the analysis of the shells used 2.1 vCPU-minutes.", "Of these, the runs added for the analysis of the band edges used 3.2 vCPU-minutes."]}}